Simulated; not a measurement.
{"formula": "Sr3Zn4Al2", "space_group": "C2/m", "property": "plasma frequency and Fermi velocity", "method": {"name": "r²SCAN", "program": "The DFT code and BoltzTraP2 26.3.1", "known_error": "In our tests on 28 metals, its plasma frequencies missed the measured ones by 13% in the median and were mostly too high, most of all in the magnets Fe and FeSn, at 1.7 and 2.6 times the measured."}, "notes": ["BoltzTraP2 interpolated the bands from 746 irreducible k-points. The sums over the Fermi surface are at 300 K, without spin–orbit coupling. The plasma frequency is Drude's, unscreened. All electrons are taken to have one mean free path λ, which isn't calculated. Correlations that make electrons heavier are left out."], "structure": {"cell": {"a": 11.683, "b": 4.548, "c": 8.912, "beta": 108.25}, "sites": [["Sr", "2a", 0, 0, 0], ["Sr", "4i", 0.374, 0, 0.3105], ["Zn", "4i", 0.1071, 0, 0.4244], ["Zn", "4i", 0.2735, 0, 0.9335], ["Al", "4i", 0.3305, 0, 0.6695]], "relaxed_in": "r²SCAN", "starting_structure": "a calculated one, made by putting other elements into a structure from the Materials Project or the Crystallography Open Database and relaxing it with the learned potential PET-OMat"}, "values": {"plasma_frequency_eV": 3.29, "rms_fermi_velocity_1e5_m_per_s": 4.48, "resistivity_times_mean_free_path_1e-16_ohm_m2": 22.1, "lowest_plasma_frequency_eV": 2.52, "highest_plasma_frequency_eV": 4.14, "resistivity_times_mean_free_path_along_best_axis_1e-16_ohm_m2": 15.1, "resistivity_times_mean_free_path_along_worst_axis_1e-16_ohm_m2": 32.7}, "ground_state": {"method": "r²SCAN", "program": "dft", "energy_above_hull_meV_per_atom": 19, "magnetic_order": "none"}, "notes_on_the_results": {"notes": ["The plasma frequency is 4.14 eV along b, 3.00 at 14° from c and 2.52 at 14° from the normal to the bc plane, with a root mean square of 3.29. On their own k-mesh, these sums have 0.52 states per eV and atom at the Fermi level.", "The resistivity times λ is 15.1 × 10⁻¹⁶ Ω m² along b, 25.4 at 8° from c and 32.7 at 8° from the normal to the bc plane, with a harmonic mean of 22.1."]}, "run_times": {"this_property": ["r²SCAN single point with band energies, 5 runs (9 atoms, 240 k-points): from 10 s (bands at 112 k-points) to 27 s (bands at 746 k-points) on 16 vCPUs (AMD EPYC), summing to 96 s.", "BoltzTraP2, band interpolation and Boltzmann transport, 3 runs (9 atoms, 5 bands): from 5 s (112 irreducible k-points) to 6 s (746 irreducible k-points) on 4 vCPUs (AMD EPYC), summing to 17 s.", "Together these used 27 vCPU-minutes."]}}